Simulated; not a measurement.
{"formula": "PtAg2", "space_group": "P-3m1", "property": "relaxed structure and formation energy", "method": {"name": "r²SCAN", "program": "our DFT code", "known_error": "On alloys and other crystals with few anions or none in our tests, it missed measured formation enthalpies by 0.05 eV per atom and volumes by 1.5% on average. Its competing phases and elements may have used any of our builds. Put on one zero, their energies agreed within 0.13 meV per atom in nine of ten, but about one magnetic run in fifty ended in another state."}, "notes": ["A learned potential took the relaxation's first steps, and DFT finished it. No distortion of lower symmetry was looked for, except any that an order of spins or orbitals brings, so the crystal may be unstable against one.", "The values with spin–orbit coupling rest on a further run, with no atom moved. All the others leave it out. In our tests on six compounds, our DFT code and VASP differed by 0.01 eV per atom on average in the coupling's effect on the formation energy.", "The hull is built from a list of measured and predicted phases of these elements, in the same method. Most of those were relaxed by a learned potential and then loosely by DFT, which in a few left the potential's cell as it was.", "In our tests the cohesive energies of 22 transition metals missed by 0.4 eV per atom on average, and a compound carries its elements' errors in proportion.", "The states at the Fermi level are averaged over about 0.1 eV.", "The formation energy is relative to fcc Pt and fcc Ag.", "Our list of phases has no other structure of this formula, so none was compared."], "values": {"formation_energy_eV_per_atom": -0.057, "energy_above_hull_meV_per_atom": 0, "cohesive_energy_eV_per_atom": 3.86, "band_gap_eV": 0.0, "states_at_fermi_level_per_eV_per_atom": 0.35, "unenhanced_sommerfeld_coefficient_mJ_per_K2_per_mol_of_atoms": 0.82, "density_g_per_cm3": 13.94, "volume_Å3_per_atom": 16.32, "magnetic_order": "none", "formation_energy_with_spin_orbit_eV_per_atom": -0.046, "band_gap_with_spin_orbit_eV": 0.0, "states_at_fermi_level_with_spin_orbit_per_eV_per_atom": 0.36, "dimensions_of_bonding": 3, "is_polar": false, "nearest_neighbours_Å": {"Ag–Ag": 2.82, "Pt–Pt": 2.82}, "neighbours": {"Pt": "6 Pt at 2.82 Å and 6 Ag at 2.87 Å [cuboctahedron]", "Ag": "9 Ag (6 at 2.82 and 3 at 2.89 Å) and 3 Pt at 2.87 Å [cuboctahedron]"}, "lowest_mixture_of_other_formulas": [{"formula": "PtAg", "space_group": "R-3m", "share_of_atoms": 0.556, "formation_energy_eV_per_atom": -0.082, "structure_is_from": "the Materials Project"}, {"formula": "PtAg7", "space_group": "Fm-3m", "share_of_atoms": 0.444, "formation_energy_eV_per_atom": -0.026, "structure_is_from": "Alexandria"}], "energy_above_that_mixture_meV_per_atom": 0}, "structure": {"cell": {"a": 2.819, "c": 7.112}, "sites": [["Pt", "1a", 0, 0, 0], ["Ag", "2d", "1/3", "2/3", 0.3321]], "relaxed_in": "r²SCAN", "before_relaxation": {"source": "a calculated one from the Alexandria database", "space_group": "P-3m1", "cell": {"a": 2.84, "c": 7.243}, "sites": [["Pt", "1a", 0, 0, 0], ["Ag", "2d", "1/3", "2/3", 0.3319]]}}, "notes_on_the_results": {"notes": ["The relaxed crystal is itself among the listed phases, one from Alexandria.", "No lower state came from starting with parallel spins."]}, "run_times": {"relaxation_and_ground_state": ["The learned potential PET-MAD, first guess at the structure, which DFT may not use (3 atoms): 10 s on 4 vCPUs (Intel Xeon).", "Our DFT code, r²SCAN single point, 4 runs (3 atoms): from 4 s (735 k-points, light settings) to 7 s (735 k-points, spin-polarised, light settings) on 4 vCPUs, summing to 23 s.", "Our DFT code, r²SCAN relaxation, 2 runs (3 atoms, 6 steps): 8 s (845 k-points) and 37 s (4,608 k-points) on 4 vCPUs.", "Our DFT code, r²SCAN single point with band energies (3 atoms, 1,125 k-points, bands at 487 k-points): 8 s on 4 vCPUs (Intel Xeon 6975P-C).", "Our DFT code, r²SCAN single point with density of states (3 atoms, 3,087 k-points): 12 s on 4 vCPUs (AMD EPYC 9R45).", "Our DFT code, r²SCAN+SOC single point with density of states (3 atoms, 3,087 k-points): 37 s on 4 vCPUs (Intel Xeon 6975P-C).", "Together these used 9.0 vCPU-minutes."]}}